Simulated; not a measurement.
{"formula": "RhAl", "space_group": "Pm-3m", "property": "cell", "units": {"volume": "Å³ per atom", "a": "Å"}, "notes": ["A calculated cell leaves out zero-point and thermal expansion, unless its method names them.", "The starting structure is a calculated one from the Materials Project, with 2 atoms in the primitive cell.", "A method without structure_from relaxed the crystal itself. Its time sums all of its runs on this crystal, with any search of magnetic orders. A method with structure_from starts from that ground state, whose runs its time leaves out, and so does one with relaxed_again_from, which then relaxes the crystal by its own method. Runs on elements and free atoms, which many crystals share, are mostly left out too. Machines differ, so like runs' times can differ severalfold. K-points are counted before symmetry."], "calculated": {"learned potentials": [{"method": "MACE-MPA-0 (a learned potential that was trained on PBE), at its own relaxed structure and not DFT's", "program": "UPET 0.3.1; MACE 0.3.16; ASE 3.30", "calculation": "a look by learned potentials", "values": {"volume": 13.51}, "vCPU_hours": 0.17, "longest_run": "The learned potentials MACE-MPA-0, PET-MAD, PET-OMat and PET-OMATPES, relaxation in each (11 atoms): 28 s on 4 vCPUs (AMD EPYC)", "time_is_shared_with": ["PET-MAD", "PET-OMATPES", "PET-OMat"]}, {"method": "PET-MAD (a learned potential that was trained on r²SCAN), at its own relaxed structure and not DFT's", "program": "UPET 0.3.1; MACE 0.3.16; ASE 3.30", "calculation": "a look by learned potentials", "values": {"volume": 13.24}, "vCPU_hours": 0.17, "longest_run": "The learned potentials MACE-MPA-0, PET-MAD, PET-OMat and PET-OMATPES, relaxation in each (11 atoms): 28 s on 4 vCPUs (AMD EPYC)", "time_is_shared_with": ["PET-OMATPES", "PET-OMat", "MACE-MPA-0"]}, {"method": "PET-OMat (a learned potential that was trained on PBE), at its own relaxed structure and not DFT's", "program": "UPET 0.3.1; MACE 0.3.16; ASE 3.30", "calculation": "a look by learned potentials", "values": {"volume": 13.5}, "vCPU_hours": 0.17, "longest_run": "The learned potentials MACE-MPA-0, PET-MAD, PET-OMat and PET-OMATPES, relaxation in each (11 atoms): 28 s on 4 vCPUs (AMD EPYC)", "time_is_shared_with": ["PET-MAD", "PET-OMATPES", "MACE-MPA-0"]}, {"method": "PET-OMATPES (a learned potential that was trained on r²SCAN), at its own relaxed structure and not DFT's", "program": "UPET 0.3.1; MACE 0.3.16; ASE 3.30", "calculation": "a look by learned potentials", "values": {"volume": 13.21}, "vCPU_hours": 0.17, "longest_run": "The learned potentials MACE-MPA-0, PET-MAD, PET-OMat and PET-OMATPES, relaxation in each (11 atoms): 28 s on 4 vCPUs (AMD EPYC)", "time_is_shared_with": ["PET-MAD", "PET-OMat", "MACE-MPA-0"]}], "the local density approximation": [{"method": "LDA", "program": "our DFT code", "values": {"volume": 12.82, "a": 2.949}, "vCPU_hours": 0.039, "longest_run": "Our DFT code, LDA relaxation (2 atoms, 8,788 k-points, 2 steps): 7 s on 4 vCPUs (AMD EPYC)"}], "GGAs": [{"method": "AM05", "program": "VASP 6.6.1", "values": {"volume": 13.1, "a": 2.97}}, {"method": "BLYP", "program": "our DFT code", "values": {"volume": 13.99, "a": 3.036}, "vCPU_hours": 0.041, "longest_run": "Our DFT code, BLYP relaxation (2 atoms, 8,788 k-points, 4 steps): 10 s on 4 vCPUs (AMD EPYC)"}, {"method": "PBE", "program": "VASP 6.6.1", "values": {"volume": 13.52, "a": 3.001}}, {"method": "PBE", "program": "our DFT code", "values": {"volume": 13.52, "a": 3.001}, "vCPU_hours": 0.042, "longest_run": "Our DFT code, PBE relaxation (2 atoms, 8,788 k-points, 4 steps): 9 s on 4 vCPUs (AMD EPYC)"}, {"method": "PBEsol", "program": "our DFT code", "values": {"volume": 13.12, "a": 2.972}, "vCPU_hours": 0.041, "longest_run": "Our DFT code, PBEsol relaxation (2 atoms, 8,788 k-points, 3 steps): 9 s on 4 vCPUs (AMD EPYC)"}, {"method": "PBEsol", "program": "VASP 6.6.1", "values": {"volume": 13.13, "a": 2.973}}, {"method": "revPBE", "program": "our DFT code", "values": {"volume": 13.7, "a": 3.015}, "vCPU_hours": 0.04, "longest_run": "Our DFT code, revPBE relaxation (2 atoms, 8,788 k-points, 4 steps): 9 s on 4 vCPUs (AMD EPYC)"}, {"method": "RPBE", "program": "our DFT code", "values": {"volume": 13.77, "a": 3.02}, "vCPU_hours": 0.04, "longest_run": "Our DFT code, RPBE relaxation (2 atoms, 8,788 k-points, 4 steps): 9 s on 4 vCPUs (AMD EPYC)"}], "GGAs with dispersion forces": [{"method": "BEEF-vdW", "program": "VASP 6.6.1", "values": {"volume": 13.63, "a": 3.009}}, {"method": "optB86b-vdW", "program": "VASP 6.6.1", "values": {"volume": 13.32, "a": 2.987}}, {"method": "optB88-vdW", "program": "VASP 6.6.1", "values": {"volume": 13.49, "a": 2.999}}, {"method": "PBE+D3", "program": "our DFT code", "values": {"volume": 13.07, "a": 2.968}, "vCPU_hours": 0.041, "longest_run": "Our DFT code, PBE+D3 relaxation (2 atoms, 8,788 k-points, 3 steps): 7 s on 4 vCPUs (AMD EPYC)"}, {"method": "rev-vdW-DF2", "program": "VASP 6.6.1", "values": {"volume": 13.34, "a": 2.988}}, {"method": "revPBE+D3", "program": "our DFT code", "values": {"volume": 12.85, "a": 2.951}, "vCPU_hours": 0.044, "longest_run": "Our DFT code, revPBE+D3 relaxation (2 atoms, 8,788 k-points, 4 steps): 9 s on 4 vCPUs (AMD EPYC)"}, {"method": "rVV10", "program": "VASP 6.6.1", "values": {"volume": 13.75, "a": 3.018}}, {"method": "vdW-DF-cx", "program": "VASP 6.6.1", "values": {"volume": 13.22, "a": 2.979}}, {"method": "vdW-DF2", "program": "VASP 6.6.1", "values": {"volume": 14.3, "a": 3.058}}, {"method": "vdW-DF3-opt2", "program": "VASP 6.6.1", "values": {"volume": 13.3, "a": 2.985}}], "meta-GGAs": [{"method": "LAK", "program": "VASP 6.6.1", "values": {"volume": 13.54, "a": 3.003}}, {"method": "MS2", "program": "VASP 6.6.1", "values": {"volume": 13.15, "a": 2.974}}, {"method": "OFR2", "program": "VASP 6.6.1", "values": {"volume": 13.13, "a": 2.973}}, {"method": "revTPSS", "program": "VASP 6.6.1", "values": {"volume": 13.16, "a": 2.975}}, {"method": "r²SCAN", "program": "our DFT code", "values": {"volume": 13.2, "a": 2.978}, "vCPU_hours": 0.034, "longest_run": "Our DFT code, r²SCAN single point (2 atoms, 2,048 k-points, spin-polarised, light settings): 8 s on 4 vCPUs (AMD EPYC 7R43)"}, {"method": "r²SCAN", "program": "VASP 6.6.1", "values": {"volume": 13.19, "a": 2.977}}, {"method": "r²SCAN", "program": "ABINIT 10.8.3", "values": {"volume": 13.26, "a": 2.982}}, {"method": "r²SCAN+D3", "program": "our DFT code", "values": {"volume": 13.01, "a": 2.963}, "vCPU_hours": 0.047, "longest_run": "Our DFT code, r²SCAN+D3 relaxation (2 atoms, 8,788 k-points, 4 steps): 9 s on 4 vCPUs (AMD EPYC)"}, {"method": "r²SCAN+D4", "program": "our DFT code", "values": {"volume": 13.07, "a": 2.968}, "vCPU_hours": 0.049, "longest_run": "Our DFT code, r²SCAN+D4 relaxation (2 atoms, 8,788 k-points, 4 steps): 11 s on 4 vCPUs (AMD EPYC)"}, {"method": "r²SCAN+rVV10", "program": "our DFT code", "values": {"volume": 13.11, "a": 2.971}, "vCPU_hours": 0.044, "longest_run": "Our DFT code, r²SCAN+rVV10 relaxation (2 atoms, 8,788 k-points, 4 steps): 10 s on 4 vCPUs (AMD EPYC)"}, {"method": "r²SCAN-L", "program": "VASP 6.6.1", "values": {"volume": 13.35, "a": 2.989}}, {"method": "SCAN", "program": "VASP 6.6.1", "values": {"volume": 12.95, "a": 2.959}}], "hybrid functionals": [{"method": "B3LYP", "program": "our DFT code", "values": {"volume": 13.51, "a": 3.001}, "vCPU_hours": 1.1, "longest_run": "Our DFT code, B3LYP relaxation (2 atoms, 13×13×13 k-mesh, 4 steps): 99 s on 16 vCPUs (AMD EPYC)"}, {"method": "HSE06", "program": "our DFT code", "values": {"volume": 13.08, "a": 2.969}, "vCPU_hours": 1.1, "longest_run": "Our DFT code, HSE06 relaxation (2 atoms, 13×13×13 k-mesh, 4 steps): 1.8 min on 16 vCPUs (AMD EPYC)"}, {"method": "HSE06", "program": "VASP 6.6.1", "values": {"volume": 13.07, "a": 2.968}}, {"method": "HSE06+D3", "program": "our DFT code", "values": {"volume": 12.57, "a": 2.929}, "vCPU_hours": 1.1, "longest_run": "Our DFT code, HSE06+D3 relaxation (2 atoms, 13×13×13 k-mesh, 5 steps): 81 s on 16 vCPUs (AMD EPYC)"}, {"method": "HSEsol", "program": "our DFT code", "values": {"volume": 12.85, "a": 2.951}, "vCPU_hours": 1.7, "longest_run": "Our DFT code, HSEsol relaxation (2 atoms, 13×13×13 k-mesh, 4 steps): 2.4 min on 16 vCPUs (Intel Xeon)"}, {"method": "PBE0", "program": "our DFT code", "values": {"volume": 13.09, "a": 2.969}, "vCPU_hours": 1.1, "longest_run": "Our DFT code, PBE0 relaxation (2 atoms, 13×13×13 k-mesh, 4 steps): 97 s on 16 vCPUs (AMD EPYC)"}, {"method": "r²SCAN0", "program": "our DFT code", "values": {"volume": 12.89, "a": 2.954}, "vCPU_hours": 1.5, "longest_run": "Our DFT code, r²SCAN0 relaxation (2 atoms, 13×13×13 k-mesh, 4 steps): 2.1 min on 16 vCPUs (AMD EPYC)"}, {"method": "r²SCANh", "program": "our DFT code", "values": {"volume": 13.07, "a": 2.968}, "vCPU_hours": 0.91, "longest_run": "Our DFT code, r²SCANh relaxation (2 atoms, 13×13×13 k-mesh, 4 steps): 82 s on 16 vCPUs (AMD EPYC)"}]}}